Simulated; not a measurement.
{"subject": "rutile GeO₂ with Nb on 2.08% of the Ge sites (7.5×10²⁰ cm⁻³)", "series": ["Dopants on 2.08% of the Ge sites of rutile GeO₂ (7.5×10²⁰ cm⁻³)", "Nb on Ge in rutile GeO₂"], "host": {"name": "rutile GeO₂", "space_group": "P4_2/mnm", "conventional_vectors_ang": {"a": [4.412, 0.0, 0.0], "b": [0.0, 4.412, 0.0], "c": [0.0, 0.0, 2.87]}, "about": "Its lattice was relaxed beforehand in our DFT code, with r²SCAN.", "conduction_edge_at": "Γ", "valence_edge_at": "Γ"}, "cell": {"about": "One neutral dopant in a periodic cell with the undoped lattice, so the dopants form an ordered array, all of them substitutional, with no pairs, clusters or compensating defects. It doesn't show whether so much can be dissolved, or how much of it would be active in a real sample. In particular, one neutral dopant can't form a negative DX centre by taking another's electron.", "formula": "Ge47O96Nb", "nearest_dopants_apart_ang": 12.3, "vectors_ang": [[8.823, 0.0, 8.61], [0.0, 8.823, 8.61], [0.0, -8.823, 8.61]]}, "structure": {"method": "r²SCAN in VASP 6.6.1 (our patched build), on a k-mesh of 3×3×3, through Γ, with our own optimiser. PBEsol first relaxed 6 starts with no symmetry in a cell of 72 atoms: the dopant on its site, with its neighbours moved out or in, with a bond broken in either of two ways, and shaken. r²SCAN then relaxed the lowest few there, each with the symmetry that it nearly had, and the best once more with no symmetry and a bond stretched. The lowest, and up to three others that might be lower at this concentration, were then relaxed in this cell. A form with less symmetry is taken only if it's lower by about 0.03 eV. In r²SCAN, a dopant whose valence differs from the replaced atom's began with a moment, and unless one is given lost it, or was lower without it. A hybrid's own relaxation, which wasn't run, might trap a carrier that this leaves free.", "site": "Ge site, beside 6 O", "point_group": "mmm", "keeps_the_site's_symmetry": true, "dopant's_move_ang": 0.0, "bonds_ang": ["O 1.988", "O 1.988", "O 2.005", "O 2.005", "O 2.005", "O 2.005"], "moment_bohr_magnetons": 0.99, "the_replaced_atom's_bonds_ang": ["O 1.878", "O 1.878", "O 1.878", "O 1.878", "O 1.908", "O 1.908"], "atoms_near_the_dopant_ang": ["Nb 0.000 0.000 0.000", "O 1.406 1.406 0.000", "O -1.406 -1.406 0.000", "O 0.885 -0.885 -1.566", "O 0.885 -0.885 1.566", "O -0.885 0.885 -1.566", "O -0.885 0.885 1.566", "Ge 0.000 0.000 2.940", "Ge 0.000 0.000 -2.941", "O 1.335 -3.039 0.000", "O 3.038 -1.335 0.000", "O -3.039 1.335 0.000", "O -1.335 3.038 0.000", "Ge 2.214 -2.214 -1.455", "Ge 2.214 -2.214 1.455", "Ge -2.214 2.214 -1.455", "Ge -2.214 2.214 1.455", "O 1.360 1.360 2.880", "O 1.360 1.360 -2.880", "O -1.360 -1.360 2.880", "O -1.360 -1.360 -2.880", "Ge 2.237 2.237 1.451", "Ge 2.237 2.237 -1.451", "Ge -2.237 -2.237 1.451", "Ge -2.237 -2.237 -1.451", "O 0.860 3.552 1.438", "O 3.552 0.860 1.438", "O 0.860 3.552 -1.438", "O 3.552 0.859 -1.438", "O -3.552 -0.860 1.438", "O -0.859 -3.552 1.438", "O -3.552 -0.859 -1.438", "O -0.859 -3.552 -1.438"]}, "lattice_strain": {"method": "r²SCAN in VASP 6.6.1 (our patched build): the doped cell's stress, less the undoped cell's and corrected for the plane waves' cutoff and the forces left on its atoms, over the host's stiffness. This is the strain that would free the cell, to first order, averaged over the dopant's orientations. It includes the free carriers' own effect. The bands below are at the undoped lattice, and the gap's further change is the undoped host's under this strain, in r²SCAN.", "known_error": "Against measured lattices, for 17 dopants in Si, Ge, diamond, GaAs, GaSb and two oxides, the median error in the strain over the dopants' density was 0.25 Å³, or 9%, with every sign right, which passed our check. In those oxides, Nb's in SrTiO₃ was 1% too large, and Sn's in In₂O₃ 37% too small. It has no layered host.", "mean_linear_strain_percent": 0.206, "by_axis_percent": {"across c": 0.14, "along c": 0.337}, "linear_strain_over_the_dopants'_density_ang3": 2.76, "gap's_further_change_eV": -0.095}, "bands": {"method": "Each method is a self-consistent run in VASP 6.6.1 (our patched build) on the structure above, with a Gaussian smearing of 0.08 eV and no spin–orbit coupling. Our own script unfolds its orbitals by projecting them on the host's Bloch states. A doped cell's band edge is where most of the weight of the host's edge state has gone, so the dopant's own states may lie in the gap beyond it. Where the dopant splits degenerate states, an edge or valley is the mean of those that fold onto one k-point of the cell. Changes are from the same cell with no dopant, and an edge's own shift is against the mean potential at the cores of the host's atoms beyond the dopant's neighbours. A share on an atom is that of the weight within all the atoms' spheres. Carriers count as free where over half of their orbital (or 35%, if that gives a whole number of them) lies on the host's few states nearest the edge, or nearly all on its nearest dozen, and the edge itself holds some. Two filled orbitals that share one such state evenly count as one. The plane waves reach 430 eV, with the PAW files Ge_d_GW, Nb_sv and O_GW. The array folds host states near the conduction edge onto each other, and the dopant's self-consistent potential mixes them. The scattering potential is the root-mean-square matrix element between those that first become nearly level, about 1.07 eV from the edge and 0.62 Å⁻¹ apart, times the cell's volume. Where a second band is nearly level at the same wavevector, the mean includes the element with it too, which may be zero by symmetry. In the Born approximation the rate of scattering between them goes as its square. It isn't a mobility, and says nothing of scattering between other states. It's left out where the dopant mixes them strongly with further levels. Levels are from the doped cell's valence edge, and their ranges are over the k-points that were run. The dopant's own are the states with over a quarter of their weight on it, within the energies that were looked at.", "known_error": "Which of a dopant's carriers are bound, and its own levels, weren't checked against measurements, and one dopant in a cell can't be a mixture of charge states. Mo on 6.25% of In₂O₃'s In sites has no free electrons here in HSE06, though measured Mo-doped films have 2 to 5×10²⁰ cm⁻³. In our tests on F in ZnO and Al in Si, a cutoff of 620 eV with finer grids moved the meta-GGAs' change of gap, Fermi level and mass by at most 1%. For Al in 54 atoms of Si, a finer k-mesh moved HSE06's by 3%, 1% and under 1%. The array's shape matters. For 147 dopants in two shapes of cell, scaled to one concentration, r²SCAN's change of gap differed by a median of 0.012 eV (28% of it), and for one in ten by over 0.04 eV, or more than its own size. ", "r²SCAN, a meta-GGA": {"k_mesh": "3×3×3, through Γ", "spin": "It was started with a moment, and the array's moments are all parallel. An edge's level is the two spins' mean.", "outcome": "It gives no free carriers.", "moment_bohr_magnetons": {"cell": 0.99, "in_the_dopant's_sphere": 0.75, "in_its_neighbours'": -0.05}, "undoped_gap_eV": 2.453, "gap_change_eV": 0.115, "conduction_edge": {"shift_eV": 0.104, "weight_kept_percent": 95, "on_the_dopant_percent": 0.5, "minority_spin_over_majority_eV": 0.003}, "valence_edge": {"shift_eV": -0.011, "weight_kept_percent": 99, "on_the_dopant_percent": 0.0, "minority_spin_over_majority_eV": -0.001}, "gap_between_the_cell's_filled_and_empty_bands_at_the_k_points_run_eV": 0.18, "conduction_band_at_the_level_that_one_electron_for_each_dopant_would_reach": {"slope_over_the_undoped_band's": 0.98, "with_only_the_seven_nearest_put_down_to_the_array": 0.98, "with_the_array's_own_slowing": 0.97, "weight_kept_percent": 97, "on_the_dopant_percent": 0.2, "on_the_replaced_atom_when_undoped_percent": 1.2}, "scattering_potential_for_electrons_eV_ang3": 14.0, "impurity_bands_in_the_gap": [{"spin": "majority", "mean_eV": 2.38, "range_eV": [2.38, 2.39], "filled_percent": 99, "on_the_dopant_percent": 79, "on_its_neighbours_percent": 4, "can_hold_electrons": 1}], "dopant's_own_levels": [{"shell": "d", "lies": "in the gap", "spin": "majority", "mean_eV": 2.38, "range_eV": [2.38, 2.39], "filled_percent": 99, "on_the_dopant_percent": 79}, {"shell": "d", "lies": "in the conduction band", "spin": "majority", "mean_eV": 3.84, "range_eV": [3.82, 3.85], "filled_percent": 0, "on_the_dopant_percent": 64}, {"shell": "d", "lies": "in the conduction band", "spin": "majority", "mean_eV": 4.22, "range_eV": [4.19, 4.23], "filled_percent": 0, "on_the_dopant_percent": 76}, {"shell": "d", "lies": "in the conduction band", "spin": "minority", "mean_eV": 4.42, "range_eV": [4.2, 4.7], "filled_percent": 0, "on_the_dopant_percent": 66}], "energies_looked_at_eV": [-1.1, 6.1], "notes": ["The cell's own gap is narrower than that between these edges, since other states lie between them."]}, "TASK, a meta-GGA made for band gaps": {"k_mesh": "3×3×3, through Γ", "spin": "It was started with a moment, and the array's moments are all parallel. An edge's level is the two spins' mean.", "outcome": "It gives no free carriers.", "moment_bohr_magnetons": {"cell": 1.0, "in_the_dopant's_sphere": 0.82, "in_its_neighbours'": -0.12}, "undoped_gap_eV": 3.378, "gap_change_eV": 0.114, "conduction_edge": {"shift_eV": 0.103, "weight_kept_percent": 96, "on_the_dopant_percent": 0.2, "minority_spin_over_majority_eV": 0.007}, "valence_edge": {"shift_eV": -0.01, "weight_kept_percent": 99, "on_the_dopant_percent": 0.0, "minority_spin_over_majority_eV": -0.003}, "gap_between_the_cell's_filled_and_empty_bands_at_the_k_points_run_eV": 0.748, "conduction_band_at_the_level_that_one_electron_for_each_dopant_would_reach": {"slope_over_the_undoped_band's": 0.97, "with_only_the_seven_nearest_put_down_to_the_array": 0.97, "with_the_array's_own_slowing": 0.96, "weight_kept_percent": 96, "on_the_dopant_percent": 0.3, "on_the_replaced_atom_when_undoped_percent": 1.2}, "scattering_potential_for_electrons_eV_ang3": 35.0, "impurity_bands_in_the_gap": [{"spin": "majority", "mean_eV": 2.74, "range_eV": [2.73, 2.74], "filled_percent": 100, "on_the_dopant_percent": 80, "on_its_neighbours_percent": 4, "can_hold_electrons": 1}], "dopant's_own_levels": [{"shell": "d", "lies": "in the gap", "spin": "majority", "mean_eV": 2.74, "range_eV": [2.73, 2.74], "filled_percent": 100, "on_the_dopant_percent": 80}, {"shell": "d", "lies": "in the conduction band", "spin": "majority", "mean_eV": 4.4, "range_eV": [4.26, 4.54], "filled_percent": 0, "on_the_dopant_percent": 76}, {"shell": "d", "lies": "in the conduction band", "spin": "minority", "mean_eV": 5.15, "range_eV": [4.85, 5.44], "filled_percent": 0, "on_the_dopant_percent": 66}], "energies_looked_at_eV": [-1.1, 7.0], "notes": ["The cell's own gap is narrower than that between these edges, since other states lie between them."]}, "LAK, a meta-GGA made for gaps and bonding": {"k_mesh": "3×3×3, through Γ", "spin": "It was started with a moment, and the array's moments are all parallel. An edge's level is the two spins' mean.", "outcome": "It gives no free carriers.", "moment_bohr_magnetons": {"cell": 1.0, "in_the_dopant's_sphere": 0.78, "in_its_neighbours'": -0.05}, "undoped_gap_eV": 2.869, "gap_change_eV": 0.115, "conduction_edge": {"shift_eV": 0.105, "weight_kept_percent": 96, "on_the_dopant_percent": 0.2, "minority_spin_over_majority_eV": 0.003}, "valence_edge": {"shift_eV": -0.01, "weight_kept_percent": 99, "on_the_dopant_percent": 0.0, "minority_spin_over_majority_eV": -0.001}, "gap_between_the_cell's_filled_and_empty_bands_at_the_k_points_run_eV": 0.615, "conduction_band_at_the_level_that_one_electron_for_each_dopant_would_reach": {"slope_over_the_undoped_band's": 0.98, "with_only_the_seven_nearest_put_down_to_the_array": 0.98, "with_the_array's_own_slowing": 0.97, "weight_kept_percent": 97, "on_the_dopant_percent": 0.2, "on_the_replaced_atom_when_undoped_percent": 1.2}, "impurity_bands_in_the_gap": [{"spin": "majority", "mean_eV": 2.36, "range_eV": [2.36, 2.37], "filled_percent": 100, "on_the_dopant_percent": 81, "on_its_neighbours_percent": 4, "can_hold_electrons": 1}], "dopant's_own_levels": [{"shell": "d", "lies": "in the gap", "spin": "majority", "mean_eV": 2.36, "range_eV": [2.36, 2.37], "filled_percent": 100, "on_the_dopant_percent": 81}, {"shell": "d", "lies": "in the conduction band", "spin": "majority", "mean_eV": 4.02, "range_eV": [4.01, 4.03], "filled_percent": 0, "on_the_dopant_percent": 71}, {"shell": "d", "lies": "in the conduction band", "spin": "majority", "mean_eV": 4.37, "range_eV": [4.35, 4.38], "filled_percent": 0, "on_the_dopant_percent": 75}, {"shell": "d", "lies": "in the conduction band", "spin": "minority", "mean_eV": 4.69, "range_eV": [4.42, 4.93], "filled_percent": 0, "on_the_dopant_percent": 66}], "energies_looked_at_eV": [-1.1, 6.5], "notes": ["The cell's own gap is narrower than that between these edges, since other states lie between them."]}, "no_result": {"HSE06": "It wasn't run in this cell."}, "agreement": "The methods agree on the number of free carriers. At the undoped lattice the gap widens in r²SCAN, TASK and LAK."}, "run_times": ["PBEsol relaxation of a doped cell in VASP, 6 runs (72 atoms): 363 to 1,291 s each on 8 vCPUs (AMD EPYC).", "r²SCAN relaxation of a doped cell in VASP, 6 runs (72 to 144 atoms): 1,489 to 12,349 s each on 32 vCPUs (AMD EPYC, Intel Xeon).", "r²SCAN bands of the doped cell in VASP (144 atoms): 5,877 s on 32 vCPUs (Intel Xeon).", "r²SCAN bands of the undoped cell in VASP (144 atoms): 1,900 s on 32 vCPUs (Intel Xeon).", "TASK bands of the doped cell in VASP (144 atoms): 4,997 s on 32 vCPUs (Intel Xeon).", "TASK bands of the undoped cell in VASP (144 atoms): 1,331 s on 32 vCPUs (Intel Xeon).", "LAK bands of the doped cell in VASP (144 atoms): 2,869 s on 32 vCPUs (AMD EPYC).", "LAK bands of the undoped cell in VASP (144 atoms): 2,506 s on 32 vCPUs (AMD EPYC).", "r²SCAN stress of the doped cell in VASP (144 atoms): 7,910 s on 32 vCPUs (AMD EPYC).", "r²SCAN stress of the undoped cell in VASP (144 atoms): 1,690 s on 32 vCPUs (Intel Xeon)."]}